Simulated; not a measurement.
{"formula": "Zn2MnWN4", "space_group": "I-42m", "property": "altermagnetism and spin splitting", "method": {"name": "r²SCAN", "program": "dft", "known_error": "Its classing of a given order agreed with a second analysis for all 137 antiferromagnets in our tests, so it is as sure as the calculated order and structure."}, "notes": ["These values belong to the calculated collinear order, which may well not be the real one, and another order would have others.", "The values leave out spin–orbit coupling.", "The remaining notes are on the crystal's structure and ground state.", "r²SCAN can choose the wrong magnetic order, or give one to a crystal that really has none."], "caution": "The crystal's structure or ground state is in some doubt; see the notes after the results.", "values": {"is_altermagnet": false, "largest_spin_moment_within_a_sphere_μB": 3.84}, "structure": {"cell": {"a": 4.674, "c": 9.058}, "sites": [["Zn", "4d", 0, 0.5, 0.25], ["Mn", "2a", 0, 0, 0], ["W", "2b", 0, 0, 0.5], ["N", "8i", 0.2313, 0.2313, 0.3803]], "relaxed_in": "r²SCAN", "starting_structure": "a calculated one from the Alexandria database"}, "ground_state": {"method": "r²SCAN", "program": "dft", "energy_above_hull_meV_per_atom": 13, "magnetic_order": "antiferromagnetic"}, "notes_on_the_results": {"notes": ["In the calculated order, spins are opposed in all of the Mn–Mn pairs at 4.67 Å and in half at 5.61 Å. The real crystal's pattern can be another.", "It isn't an altermagnet, since a translation takes one spin's atoms to the other's, which makes the two spins' bands the same at every k-point. None of the orders that were searched is one.", "The remaining notes are on the crystal's structure and ground state.", "Without a U, the gap in r²SCAN of a compound with moments on an open d shell can be several times too narrow."]}}